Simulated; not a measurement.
{"formula": "Sr4RhTaO8", "space_group": "Cmmm", "property": "point defect", "of": {"defect": "N on O's site", "site": ["O", "8o", 0.2529, 0, 0.2539]}, "method": {"name": "r²SCAN supercell at one k-point, searched from several starting structures in PBEsol, corrected for its size, and set against HSE06's band edges", "program": "VASP 6.6.1, with our DFT code for the band edges and the permittivity, and pydefect 0.10.1 for the correction", "known_error": "Twenty-four acceptors' levels were 0.26 eV from measured ones on average, and mostly too deep; formation energies were 0.5 eV off for Schottky and Frenkel pairs, nearly all in halides, and a like calculation of neutral oxygen vacancies was 0.8 eV off."}, "notes": ["N₂ and O₂ are taken as no richer than at 1000 K and 1 bar, and all else is at 0 K.", "Each charge's spin was chosen at a k-point that splits degenerate levels, and in PBEsol unless another came close there, so a higher one may be the true one. Only the nearest neighbours are listed, so longer bonds may be left out. In such a compound of Rh and Ta, HSE06's gap may be too wide as well as too narrow, and the levels' depths err with it. The edges' error also passes into the formation energies of charged states, and of those with a shallow or localised carrier.", "The remaining notes are on the crystal's structure and ground state.", "In our tests on compounds of Rh, Ir, Pd, Pt or Au with oxygen or a halogen, the gap in r²SCAN was typically 30 to 50% narrower than HSE06's, which may itself be too wide."], "values": {"host_band_gap_eV": 3.5, "stable_charges": null, "transition_levels": [{"charges": "+1/0", "above_valence_band_eV": null, "below_conduction_band_eV": null}, {"charges": "0/-1", "above_valence_band_eV": null, "below_conduction_band_eV": null}], "formation_energy_with_fermi_level_at_valence_band_top_eV": {"+1": null, "0": null, "-1": 4.09}, "formation_energy_with_fermi_level_in_mid_gap_eV": 2.34, "growth_for_these_energies": {"favours_the_defect": "most", "chemical_potentials_from_elements_at_0_K_eV": {"N": -1.03, "O": -2.17}, "in_equilibrium_with": ["N₂ gas at 1000 K and 1 bar", "elemental Rh", "solid Sr₆Ta₂O₁₁ (structure by analogy)", "solid SrO from the Materials Project"]}, "unpaired_electrons": {"+1": null, "0": 1, "-1": 0}}, "structure": {"cell": {"a": 5.574, "b": 12.697, "c": 5.568}, "sites": [["Sr", "4i", 0, 0.3524, 0], ["Sr", "4j", 0, 0.1453, 0.5], ["Rh", "2a", 0, 0, 0], ["Ta", "2c", 0.5, 0, 0.5], ["O", "4i", 0, 0.1642, 0], ["O", "4j", 0, 0.34, 0.5], ["O", "8o", 0.2529, 0, 0.2539]], "relaxed_in": "r²SCAN", "starting_structure": "a guess, made by putting other elements into another crystal's structure, and relaxing or resizing it with learned potentials"}, "ground_state": {"method": "r²SCAN", "program": "our DFT code", "energy_above_hull_meV_per_atom": 0, "magnetic_order": "none"}, "notes_on_the_results": {"notes": ["Charges from +1 to −1 were calculated, in a supercell of 84 atoms whose images lie 11.1 Å apart. There, at one mean-value k-point, away from Γ, VASP relaxed eleven defect structures with PBEsol, and then, with r²SCAN, the best at each charge that the defect held. A relaxation stops, often at its first step in the second functional, once it is predicted to gain under 4 meV more in the first or 8 meV in the second, and that gain is counted. One that runs out of steps may have up to 50 meV left. The size correction (after Kumagai and Oba) uses a static permittivity of 13 to 21 by axis. Of three sites it is on the one that is lowest at a charge of −1, by 0.80 and 1.02 eV in PBEsol. Its other charges were started only there, and on another site its levels may differ.", "Aligned by the mean electrostatic potential, HSE06's valence-band top lies 0.96 eV below r²SCAN's, and its conduction-band bottom 0.68 eV above r²SCAN's, whose gap is 1.86 eV with the supercell's settings. These values leave out spin–orbit coupling, which hardly changes the ground state's gap. Unless it is said below, a deep level stays put while those edges move, so its depth changes by that edge's shift.", "At a charge of −1, it has 1 Ta at 1.87 Å and 1 Rh at 1.94 Å, where O had 1 Ta at 1.94 Å and 1 Rh at 2.00 Å. At a charge of 0, with one unpaired electron and 47% of the atoms' spin on one Rh and one N, it has 1 Ta at 1.90 Å and 1 Rh at 1.91 Å, where O had 1 Ta at 1.94 Å and 1 Rh at 2.00 Å. At a charge of +1, with two unpaired electrons and 59% of the atoms' spin on one Rh and one N, it has 1 Rh at 1.83 Å and 1 Ta at 2.00 Å, where O had 1 Ta at 1.94 Å and 1 Rh at 2.00 Å.", "The following capture's numbers are only for information, and aren't settled, since the energy of one of its two charges isn't. At a charge of 0 the defect can capture an electron from the conduction-band bottom, which frees 2.25 eV. The atoms then move, by 1.1 amu^½ Å in mass-weighted distance, and give 0.42 eV to phonons, so the emission peaks at 1.83 eV. Of that relaxation, 0.25 eV is the correction for the cell's size, mostly for the ions' polarisation beyond it. The motion and its forces are only those within the cell. By the forces that set off that motion, the phonons' mean energy is 78 meV. That makes the band 0.43 eV wide at half its height in the cold, and 0.45 eV at 300 K. The classical barrier to capture and the Huang–Rhys factor are too sensitive to the small forces that were left on the initial structure to be given. Any error in HSE06's gap passes into these energies. Stiff modes rule the phonons' mean energy, so a Huang–Rhys factor made from it would be a lower bound. The electron is taken from its band's edge, though by this method it first traps itself in this crystal, by 0.29 eV, which would lower the zero-phonon line by as much. In our tests in GaN, this method's emission peaks were 0.15 to 0.9 eV too low.", "This method gives each carrier all of its band edge's move from r²SCAN to HSE06, or none of it, though a carrier may really take a part. Carriers that several atoms near the defect share are given none, which may leave the calculated state too low at a charge of +1 and 0. So the energy at a charge of +1 or 0 turns on that, and isn't settled. That leaves the list of stable charges and the levels (+1/0) and (0/−1) unsettled.", "With two or more holes, this defect may have a lower structure than the search found, since the atoms around it can then bond or move in more ways than were tried. So the values that this is likeliest to change aren't given, and the others are for the structures that were found."]}, "run_times": {"this_property": ["Our DFT code, r²SCAN single point (14 atoms, 48 k-points): 13 s on 4 vCPUs (Intel Xeon).", "Our DFT code, HSE06 single point with band energies (14 atoms, 48 k-points, bands at 3 k-points): 2.2 min on 16 vCPUs (Intel Xeon).", "Our DFT code, r²SCAN single point with band energies (14 atoms, 162 k-points, bands at 4 k-points): 22 s on 4 vCPUs (Intel Xeon).", "Our DFT code, r²SCAN DFPT Γ-point phonons, permittivity and Born charges with their ground state (14 atoms, 96 k-points, further k-points of its own for the field's response): 52 s on 16 vCPUs (AMD EPYC).", "pydefect, finite-size charge corrections, 18 runs: 2 to 4 s each on 4 vCPUs (Intel Xeon), summing to 46 s.", "Its runs, timed or not, include those on the perfect crystal, and any on an element, but not those behind its hull of competing phases."]}}